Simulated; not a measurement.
{"formula": "Ni6Pt5Ge", "space_group": "Immm", "property": "electric field gradients and quadrupole couplings", "method": {"name": "r²SCAN", "program": "our DFT code", "known_error": "These runs use our DFT code's usual PAW data, as the ground state did."}, "notes": ["The gradients are for atoms at rest. Vzz is the tensor's principal value of largest size. A coupling is the size of eQVzz/h, for the isotope's tabulated quadrupole moment Q (Stone, IAEA, INDC(NDS)-0833, 2021). A site's number counts its element's sites in the structure's order.", "Spin–orbit coupling is left out, which can move the gradients at and beside Pt. In our tests it moved some heavy elements' by next to nothing, and Bi's in Bi₂Se₃ by over half.", "The gradients are those of the magnetic state, whose order, uneven filling of the orbitals or slight distortion can give a site a gradient or an asymmetry that the structure's symmetry forbids. Where it makes a site's atoms differ, the largest is given. An NQR line leaves out the hyperfine field of that order, which would split it.", "The remaining notes are on the crystal's structure and ground state.", "r²SCAN can give a metal moments that are too large, or that the real one lacks, and can choose the wrong order."], "caution": "Some of these results are doubtful; see the notes after them.", "structure": {"cell": {"a": 3.772, "b": 7.339, "c": 11.24}, "sites": [["Ni", "4g", 0, 0.243, 0], ["Ni", "8l", 0, 0.2509, 0.3336], ["Pt", "2b", 0, 0.5, 0.5], ["Pt", "4i", 0, 0, 0.1696], ["Pt", "4j", 0.5, 0, 0.3433], ["Ge", "2c", 0.5, 0.5, 0]], "relaxed_in": "r²SCAN", "starting_structure": "a calculated one from the Alexandria database"}, "values": {"sites": {"Ni1": {"Vzz_1e21_V_per_m2": -2.28, "asymmetry": 0.35, "isotope": "61Ni", "quadrupole_coupling_size_MHz": 8.92, "highest_NQR_line_MHz": 4.55}, "Ni2": {"Vzz_1e21_V_per_m2": -1.39, "asymmetry": 0.31, "isotope": "61Ni", "quadrupole_coupling_size_MHz": 5.44, "highest_NQR_line_MHz": 2.76}, "Pt1": {"Vzz_1e21_V_per_m2": -5.69, "asymmetry": 0.95, "Vzz_axis": "along c"}, "Pt2": {"Vzz_1e21_V_per_m2": 6.69, "asymmetry": 0.2, "Vzz_axis": "along b"}, "Pt3": {"Vzz_1e21_V_per_m2": -3.11, "asymmetry": 0.94, "Vzz_axis": "along b"}, "Ge": {"Vzz_1e21_V_per_m2": 5.4, "asymmetry": 0.0, "isotope": "73Ge", "quadrupole_coupling_size_MHz": 25.6, "highest_NQR_line_MHz": 4.27}}}, "ground_state": {"method": "r²SCAN", "program": "our DFT code", "energy_above_hull_meV_per_atom": 37, "magnetic_order": "ferromagnetic"}, "notes_on_the_results": {"notes": ["At Pt3, a coarser mesh of k-points changes the gradient by 8%.", "By Löwdin's projections in our DFT code, Pt1's d orbitals hold 9.00 electrons, and dxy + dx²−y² − (dxz + dyz)/2 − dz² is +0.01, with z along the axis of Vzz; Pt2's d orbitals hold 9.03 electrons, and dxy + dx²−y² − (dxz + dyz)/2 − dz² is −0.05, with z along the axis of Vzz; Pt3's d orbitals hold 9.04 electrons, and dxy + dx²−y² − (dxz + dyz)/2 − dz² is −0.08, with z along the axis of Vzz. These counts move charge from anions to cations, so they compare only between sites with like neighbours, and to about 0.03 electron. A positive imbalance makes Vzz more positive, but uneven p orbitals, which aren't counted, often outweigh it.", "The gradient at Pt1, Pt2 and Pt3 is what is left of large parts that cancel.", "The gradient at Ni1 and Ni2 is less sure than the known error says. In our repeats of gradients over 0.3 × 10²¹ V/m² that passed our other checks, our DFT code's and VASP's sizes differed by over a quarter at 17 of 48 sites of Ni, against 4% of the sites of most other elements.", "At Ni1, Ni2 and Ge, a coarser mesh of k-points may change the gradient by up to a quarter, or by 0.04 × 10²¹ V/m² where it is small.", "We haven't compared a gradient at Pt1, Pt2 and Pt3 with measurement, so the known error doesn't cover it.", "Where the asymmetry is near 1, Vzz's sign and axis say little."]}, "run_times": {"this_property": ["Our DFT code, r²SCAN single point with electric field gradients (12 atoms, 1,152 k-points, spin-polarised): 99 s on 16 vCPUs (Intel Xeon).", "Our DFT code, r²SCAN single point with electric field gradients on a coarser k-mesh as a check (12 atoms, 675 k-points, spin-polarised): 63 s on 16 vCPUs (Intel Xeon).", "Our DFT code, r²SCAN single point (12 atoms, 675 k-points, spin-polarised): 81 s on 16 vCPUs (AMD EPYC).", "Together these used 65 vCPU-minutes."]}}